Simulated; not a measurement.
{"formula": "IrZnSn", "space_group": "P4/nmm", "property": "plasma frequency and Fermi velocity", "method": {"name": "r²SCAN", "program": "The DFT code and BoltzTraP2 26.3.1", "known_error": "In our tests on 28 metals, its plasma frequencies missed the measured ones by 13% in the median and were mostly too high, most of all in the magnets Fe and FeSn, at 1.7 and 2.6 times the measured."}, "notes": ["BoltzTraP2 interpolated the bands from 189 irreducible k-points. The sums over the Fermi surface are at 300 K, without spin–orbit coupling. The plasma frequency is Drude's, unscreened. All electrons are taken to have one mean free path λ, which isn't calculated. Correlations that make electrons heavier are left out."], "values": {"plasma_frequency_eV": 5.08, "rms_fermi_velocity_1e5_m_per_s": 8.12, "resistivity_times_mean_free_path_1e-16_ohm_m2": 15.7, "lowest_plasma_frequency_eV": 5.01, "highest_plasma_frequency_eV": 5.11, "resistivity_times_mean_free_path_along_best_axis_1e-16_ohm_m2": 15.3, "resistivity_times_mean_free_path_along_worst_axis_1e-16_ohm_m2": 16.3}, "structure": {"origin_choice": 2, "cell": {"a": 4.24, "c": 5.987}, "sites": [["Ir", "2a", 0.75, 0.25, 0], ["Zn", "2c", 0.25, 0.25, 0.2621], ["Sn", "2c", 0.25, 0.25, 0.7101]], "relaxed_in": "r²SCAN", "starting_structure": "a calculated one from the Alexandria database"}, "ground_state": {"method": "r²SCAN", "program": "dft", "energy_above_hull_meV_per_atom": 67, "magnetic_order": "none"}, "notes_on_the_results": {"notes": ["The plasma frequency is 5.11 eV in the ab plane and 5.01 along c, with a root mean square of 5.08. On their own k-mesh, these sums have 0.27 states per eV and atom at the Fermi level.", "The resistivity times λ is 15.3 × 10⁻¹⁶ Ω m² in the ab plane and 16.3 along c, with a harmonic mean of 15.7."]}, "run_times": {"this_property": ["r²SCAN single point with band energies, 3 runs (6 atoms, 392 k-points): from 10 s (bands at 320 k-points) to 13 s (bands at 189 k-points) on 4 vCPUs (AMD EPYC), summing to 34 s.", "BoltzTraP2, band interpolation and Boltzmann transport, 2 runs (6 atoms, 2 bands): 5 s (189 irreducible k-points) and 6 s (75 irreducible k-points) on 4 vCPUs (AMD EPYC).", "Together these used 3.0 vCPU-minutes."]}}